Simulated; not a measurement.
{"formula": "C13H11ClF3NO2", "space_group": "P-1", "property": "relaxed structure and formation energy", "method": {"name": "r²SCAN+rVV10", "program": "dft", "known_error": "On molecular and organic crystals with hydrogen in our tests, none with a Hubbard U, it put 14 formation energies 0.1 eV per atom below their measured enthalpies, and made volumes 5% too small, on average. Its competing phases and elements may have used any of our builds. Put on one zero, their energies agreed within 0.13 meV per atom in nine of ten, but about one magnetic run in fifty ended in another state."}, "notes": ["The hull is built from a list of measured and predicted phases of these elements, in the same method. Most of those were relaxed by a learned potential and then loosely by DFT, which in a few left the potential's cell as it was.", "The formation energy leaves out zero-point energy, which matters with so much hydrogen.", "The cohesive energy is relative to free atoms, and not to free molecules.", "An organic compound can lie far above the hull and still keep, since its bonds change only over high barriers.", "The groups are judged by their atoms' distances, and leave out bonds to metals.", "A label such as C1 counts that element's sites, in the structure's order.", "The formation energy is relative to graphite, H₂ molecules, O₂ molecules, N₂ molecules, Cl₂ molecules and F₂ molecules.", "Our list of phases has no other structure of this formula, so none was compared.", "In a crystal of molecules, the gap in r²SCAN+rVV10 was typically 35 to 45% narrower than by G₀W₀ in our tests."], "values": {"formation_energy_eV_per_atom": -0.396, "energy_above_hull_meV_per_atom": 291, "cohesive_energy_eV_per_atom": 4.92, "band_gap_eV": 3.42, "gap_is_direct": false, "least_direct_gap_eV": 3.43, "density_g_per_cm3": 1.67, "volume_Å3_per_atom": 9.8, "magnetic_order": "none", "covalent_groups_of_non_metals_per_formula_unit": {"C13H11ClF3NO2": 1}, "dimensions_of_bonding": 0, "is_polar": false, "nearest_neighbours_Å": {"C–H": 1.08, "C–O": 1.22, "C–C": 1.34, "C–F": 1.34, "C–N": 1.41, "C–Cl": 1.72}, "neighbours": {"C1 and C13": "3 H at 1.09 Å and 1 C at 1.49 to 1.50 Å", "C2 and C12": "1 O at 1.22 Å, 1 N at 1.41 Å and 1 C at 1.49 to 1.50 Å", "C3, C4, C7, C10 and C11": "1 H at 1.08 to 1.09 Å and 2 C at 1.34 to 1.46 Å (C–C–C 120 to 128°)", "C5": "3 F (1 at 1.34 and 2 at 1.35 Å) and 1 C at 1.50 Å", "C6": "3 C (1 at 1.40, 1 at 1.41 and 1 at 1.46 Å)", "C8": "2 C at 1.34 and 1.50 Å (122° apart) and 1 Cl at 1.72 Å", "C9": "2 C at 1.39 and 1.41 Å and 1 N at 1.44 Å", "H1, H2, H3, H4, H5, H6, H7, H8, H9, H10 and H11": "1 C at 1.08 to 1.09 Å", "O1 and O2": "1 C at 1.22 Å", "N": "3 C (2 at 1.41 and 1 at 1.44 Å)", "Cl": "1 C at 1.72 Å", "F1, F2 and F3": "1 C at 1.34 to 1.35 Å"}, "lowest_mixture_of_other_formulas": [{"formula": "C", "share_of_atoms": 0.419}, {"formula": "(H3O)(HF)F", "space_group": "P2_1/c", "share_of_atoms": 0.226, "formation_energy_eV_per_atom": -1.46, "structure_is_from": "the Materials Project"}, {"formula": "NH4Cl", "space_group": "P-43m", "share_of_atoms": 0.194, "formation_energy_eV_per_atom": -0.706, "structure_is_from": "the Materials Project"}, {"formula": "(H3O)F", "space_group": "Pnma", "share_of_atoms": 0.161, "formation_energy_eV_per_atom": -1.363, "structure_is_from": "the Materials Project"}], "energy_above_that_mixture_meV_per_atom": 291}, "structure": {"cell": {"a": 8.114, "b": 9.148, "c": 9.295, "alpha": 63.65, "beta": 79.99, "gamma": 89.07}, "sites": [["C", "2i", 0.0502, 0.273, 0.2139], ["C", "2i", 0.1016, 0.6296, 0.8112], ["C", "2i", 0.2016, 0.804, 0.0636], ["C", "2i", 0.2059, 0.0955, 0.8537], ["C", "2i", 0.2168, 0.6782, 0.359], ["C", "2i", 0.2194, 0.9292, 0.8948], ["C", "2i", 0.2243, 0.2123, 0.6925], ["C", "2i", 0.2491, 0.8161, 0.1891], ["C", "2i", 0.2464, 0.885, 0.7663], ["C", "2i", 0.262, 0.1666, 0.5671], ["C", "2i", 0.2724, 1.0023, 0.6044], ["C", "2i", 0.4093, 0.6513, 0.8088], ["C", "2i", 0.4319, 0.4812, 0.8299], ["H", "2i", 0.0323, 0.1721, 0.337], ["H", "2i", 0.075, 0.2196, 0.129], ["H", "2i", 0.1576, 0.353, 0.1952], ["H", "2i", 0.1426, 0.6858, 0.093], ["H", "2i", 0.1778, 0.1331, 0.9498], ["H", "2i", 0.2078, 0.3389, 0.6656], ["H", "2i", 0.2811, 0.2572, 0.4406], ["H", "2i", 0.2999, 0.9645, 0.508], ["H", "2i", 0.3557, 0.3909, 0.9426], ["H", "2i", 0.3954, 0.4659, 0.7298], ["H", "2i", 0.4359, 0.5393, 0.168], ["O", "2i", 0.0976, 0.4863, 0.84], ["O", "2i", 0.4731, 0.2601, 0.2036], ["N", "2i", 0.25, 0.715, 0.7999], ["Cl", "2i", 0.3495, 0.9832, 0.1834], ["F", "2i", 0.1134, 0.7198, 0.4633], ["F", "2i", 0.1468, 0.543, 0.366], ["F", "2i", 0.3589, 0.6363, 0.4209]], "relaxed_in": "r²SCAN+rVV10", "before_relaxation": {"source": "a measured one from the Crystallography Open Database", "space_group": "P-1", "cell": {"a": 8.441, "b": 9.385, "c": 9.455, "alpha": 64.6, "beta": 80.73, "gamma": 89.76}, "sites": [["C", "2i", 0.038, 0.2709, 0.2167], ["C", "2i", 0.1066, 0.6358, 0.8087], ["C", "2i", 0.2003, 0.8065, 0.0601], ["C", "2i", 0.2089, 0.0884, 0.8548], ["C", "2i", 0.2142, 0.6867, 0.3472], ["C", "2i", 0.2205, 0.9277, 0.8945], ["C", "2i", 0.23, 0.1998, 0.6988], ["C", "2i", 0.246, 0.8182, 0.1831], ["C", "2i", 0.2485, 0.8838, 0.7692], ["C", "2i", 0.2665, 0.1545, 0.5773], ["C", "2i", 0.2754, 0.9964, 0.6127], ["C", "2i", 0.4031, 0.6564, 0.8091], ["C", "2i", 0.4252, 0.4936, 0.8221], ["H", "2i", 0.0184, 0.1842, 0.321], ["H", "2i", 0.06, 0.2308, 0.1383], ["H", "2i", 0.1288, 0.3376, 0.2073], ["H", "2i", 0.1495, 0.7099, 0.0813], ["H", "2i", 0.1863, 0.1208, 0.9356], ["H", "2i", 0.2196, 0.3059, 0.6753], ["H", "2i", 0.285, 0.2301, 0.472], ["H", "2i", 0.2997, 0.9655, 0.531], ["H", "2i", 0.3602, 0.418, 0.9185], ["H", "2i", 0.3932, 0.4859, 0.7325], ["H", "2i", 0.4637, 0.528, 0.1763], ["O", "2i", 0.1014, 0.4973, 0.8367], ["O", "2i", 0.4853, 0.2603, 0.1974], ["N", "2i", 0.2505, 0.7173, 0.8013], ["Cl", "2i", 0.346, 0.9803, 0.179], ["F", "2i", 0.1179, 0.7263, 0.4482], ["F", "2i", 0.1487, 0.557, 0.3535], ["F", "2i", 0.3488, 0.6468, 0.4086]]}}, "measured": ["Measured at an unlisted temperature: a = 8.441 Å, b = 9.385 Å, c = 9.455 Å, α = 64.60°, β = 80.73° and γ = 89.76° (Niu et al., Acta Crystallographica E, 2009; COD 2222084). The relaxed volume is 8.8% smaller. In the measured cell, the relaxed fractional coordinates put every atom but H within 0.16 Å of its measured place, and every H within 0.31 Å. A measured place of H is often rough, above all where it was found with X-rays, which hardly see H and put it too near the atom that it is bonded to."], "notes_on_the_results": {"notes": ["DFT reaches this structure both by itself and after a learned potential has taken the relaxation's first steps. No distortion of lower symmetry was looked for, except any that an order of spins or orbitals brings, so the crystal may be unstable against one.", "Its volume ends 9% smaller than in the measured structure from which it began. The calculation leaves out thermal and zero-point expansion.", "The strongest bonds, judged by their lengths, form separate C₁₃H₁₁O₂NClF₃ groups, and the shortest contact between those is H–H at 2.18 Å. Between atoms other than H it is O–Cl at 2.83 Å.", "No moments survive from a start with parallel spins.", "The band gap is indirect, from the zone-boundary point k = (0.5, 0, 0) to the zone-boundary point k = (0.5, 0.5, 0.5). The least direct gap lies at the zone-boundary point k = (0.5, −0.5, 0). Here k is in the reciprocal axes of the conventional cell."]}, "run_times": {"relaxation_and_ground_state": ["The learned potential PET-MAD, first guess at the structure, which DFT may not use (62 atoms): 63 s on 4 vCPUs (AMD EPYC).", "r²SCAN+rVV10 single point, 2 runs (62 atoms, 18 k-points, spin-polarised): 13 to 21 s each on 16 vCPUs (Intel Xeon).", "r²SCAN+rVV10 relaxation, 4 runs (62 atoms): from 18 s (12 k-points, 6 steps) to 58 s (18 k-points, 15 steps) on 16 vCPUs (Intel Xeon), summing to 2.2 min.", "r²SCAN+rVV10 single point with band energies, 2 runs (62 atoms, 18 k-points): 32 s (bands at 67 k-points) and 36 s (bands at 76 k-points) on 16 vCPUs (Intel Xeon).", "Together these used 67 vCPU-minutes."]}}